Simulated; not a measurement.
{"formula": "Pt2RhS4", "space_group": "Imma", "property": "relaxed structure and formation energy", "method": {"name": "r²SCAN", "program": "dft", "known_error": "On compounds other than oxides and halides in our tests, it missed measured formation enthalpies by 0.06 eV per atom and volumes by 1.6% on average. Its competing phases and elements may have used any of our builds. Put on one zero, their energies agreed within 0.13 meV per atom in nine of ten, but about one magnetic run in fifty ended in another state."}, "notes": ["A learned potential took the relaxation's first steps, and DFT finished it. No distortion of lower symmetry was looked for, except any that an order of spins or orbitals brings, so the crystal may be unstable against one.", "The values with spin–orbit coupling rest on a further run, with no atom moved. All the others leave it out.", "The hull is built from a list of measured and predicted phases of these elements, in the same method. Most of those were relaxed by a learned potential and then loosely by DFT, which in a few left the potential's cell as it was.", "In our tests the cohesive energies of 22 transition metals missed by 0.4 eV per atom on average, and a compound carries its elements' errors in proportion.", "The states at the Fermi level are averaged over about 0.1 eV.", "A label such as Pt1 counts that element's sites, in the structure's order.", "The formation energy is relative to fcc Pt, fcc Rh and orthorhombic S₈.", "Our list of phases has no other structure of this formula, so none was compared."], "values": {"formation_energy_eV_per_atom": -0.455, "energy_above_hull_meV_per_atom": 100, "cohesive_energy_eV_per_atom": 4.54, "band_gap_eV": 0.0, "states_at_fermi_level_per_eV_per_atom": 0.52, "unenhanced_sommerfeld_coefficient_mJ_per_K2_per_mol_of_atoms": 1.22, "density_g_per_cm3": 8.41, "volume_Å3_per_atom": 17.51, "magnetic_order": "none", "formation_energy_with_spin_orbit_eV_per_atom": -0.449, "band_gap_with_spin_orbit_eV": 0.0, "states_at_fermi_level_with_spin_orbit_per_eV_per_atom": 0.56, "dimensions_of_bonding": 3, "is_polar": false, "nearest_neighbours_Å": {"Pt–S": 2.32, "Rh–S": 2.37}, "neighbours": {"Pt1": "6 S at 2.40 Å [PtS₆ octahedron, angles 85 to 95°]", "Pt2": "4 S at 2.32 Å [PtS₄ tetrahedron]", "Rh": "6 S (4 at 2.37 and 2 at 2.38 Å) [RhS₆ octahedron, angles 85 to 95°]", "S1": "3 Pt (1 at 2.32 and 2 at 2.40 Å) and 1 Rh at 2.38 Å", "S2": "2 Pt at 2.32 and 2.40 Å and 2 Rh at 2.37 Å"}, "shortest_distances_of_other_pairs_Å": {"Rh–Rh": 3.49, "Pt–Rh": 3.51, "Pt–Pt": 3.53}, "lowest_mixture_of_other_formulas": [{"formula": "PtS", "space_group": "P4_2/mmc", "share_of_atoms": 0.571, "formation_energy_eV_per_atom": -0.546, "structure_is_from": "the Materials Project"}, {"formula": "RhS2", "space_group": "Pnma", "share_of_atoms": 0.429, "formation_energy_eV_per_atom": -0.568, "structure_is_by_analogy": true}], "energy_above_that_mixture_meV_per_atom": 100}, "structure": {"cell": {"a": 7.068, "b": 6.986, "c": 9.932}, "sites": [["Pt", "4c", 0.25, 0.25, 0.25], ["Pt", "4e", 0, 0.25, 0.6221], ["Rh", "4a", 0, 0, 0], ["S", "8h", 0, 0.0172, 0.2388], ["S", "8i", 0.2271, 0.25, 0.0086]], "relaxed_in": "r²SCAN", "before_relaxation": {"source": "a guess, made by putting other elements into another crystal's structure, and relaxing or resizing it with learned potentials", "space_group": "Imma", "cell": {"a": 7.026, "b": 7.038, "c": 9.943}, "sites": [["Pt", "4c", 0.25, 0.25, 0.25], ["Pt", "4e", 0, 0.25, 0.6236], ["Rh", "4a", 0, 0, 0], ["S", "8h", 0, 0.0168, 0.2394], ["S", "8i", 0.2268, 0.25, 0.0091]]}}, "notes_on_the_results": {"notes": ["Through its 6 S, Pt1 shares edges with 2 Pt and 4 Rh, and corners with 6 Pt (Pt–S–Pt 120 to 121°). Through its 4 S, Pt2 shares corners with 6 Pt (Pt–S–Pt 120 to 121°) and 6 Rh. Through its 6 S, Rh shares edges with 4 Pt and 2 Rh, and corners with 6 Pt.", "The relaxed crystal is itself among the listed phases, one built by analogy with a form of Ni₂RhS₄.", "No lower state came from starting with parallel or opposed spins."]}, "run_times": {"relaxation_and_ground_state": ["The learned potential PET-MAD, first guess at the structure, which DFT may not use (14 atoms): 17 s on 4 vCPUs (AMD EPYC).", "r²SCAN single point, 7 runs (14 atoms): from 15 s (128 k-points, light settings) to 37 s (5×5×5 k-mesh, spin-polarised, light settings) on 4 vCPUs, summing to 2.8 min.", "r²SCAN single point, 5 runs: from 7 s (14 atoms, 7×7×7 k-mesh) to 41 s (28 atoms, 64 k-points, spin-polarised, light settings) on 16 vCPUs, summing to 2.0 min.", "r²SCAN relaxation (14 atoms, 180 k-points, 5 steps): 26 s on 16 vCPUs (Intel Xeon).", "r²SCAN single point with band energies (14 atoms, 192 k-points, bands at 176 k-points): 11 s on 16 vCPUs (AMD EPYC).", "r²SCAN single point with density of states (14 atoms, 75 k-points, 600-point k-mesh for the density of states): 14 s on 16 vCPUs (Intel Xeon).", "r²SCAN+SOC single point with density of states (14 atoms, 75 k-points, 600-point k-mesh for the density of states): 33 s on 16 vCPUs (Intel Xeon).", "Together these used 67 vCPU-minutes."]}}